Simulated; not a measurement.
{"series": "The ions of MCp(CO)(SMe2), in the gas", "what_changes": "the central atom, M", "about": "These values are gathered from the members' own records, and the series may have further members that aren't given here. A pair of members is compared in the methods that have both. The methods disagree on it if two put it in opposite orders, each by more than any stated margin, and it's otherwise too close to tell if one is within that margin. Signs are counted likewise. A percentage is null where the mean size is within the margin. Agreement between methods doesn't show that they're right.", "quantities": [{"quantity": "the vertical ionisation energy, in eV", "methods_and_checks": ["Single points in PySCF, in a triple-zeta basis with diffuse functions (quadruple zeta for CCSD(T)), on ωB97X-D3(BJ) structures, with a shared spin–orbit shift and, unless the value is vertical, zero-point energy. A member may never have been made. The check that follows covers only the members that are marked as within it. On 24 measured vertical ionisation energies of transition metals' compounds (d⁰ and d¹⁰ halides and oxides, metallocenes and two carbonyls), ωB97M-V is off by a mean of 0.22 eV (2.3%), which passes the limit of 5% that was set beforehand, as do its trends."], "members": [{"member": "MnCp(CO)(SMe2)", "note": "In the reference determinant of B2GP-PLYP-D3(BJ), MnCp(CO)(SMe2) is a mixture of spins (⟨S²⟩ is 2.57, against 2.00 for a pure triplet), which makes B2GP-PLYP-D3(BJ) less sure.", "ωB97M-V": 5.96, "PBE0-D3(BJ)": 5.95, "r²SCAN-D4": 6.15, "B2GP-PLYP-D3(BJ)": 5.69}, {"member": "CoCp(CO)(SMe2)", "note": "The double hybrid lies 0.80 eV outside the other functionals' range for this value. Either side may be wrong, as where one determinant describes a species badly. In B2GP-PLYP-D3(BJ), CoCp(CO)(SMe2)⁺ at the neutral's structure slid away from the electronic state that it started in. Its own record has more doubts.", "ωB97M-V": 6.14, "PBE0-D3(BJ)": 6.11, "r²SCAN-D4": 6.29, "B2GP-PLYP-D3(BJ)": 7.08}, {"member": "RhCp(CO)(SMe2)", "ωB97M-V": 6.64, "PBE0-D3(BJ)": 6.57, "r²SCAN-D4": 6.56, "B2GP-PLYP-D3(BJ)": 6.72}, {"member": "IrCp(CO)(SMe2)", "ωB97M-V": 6.57, "PBE0-D3(BJ)": 6.52, "r²SCAN-D4": 6.5, "B2GP-PLYP-D3(BJ)": 6.65}], "agreement": {"margin": 0.05, "all methods": {"on_each_member's_sign": {"agree": 4, "disagree": 0}, "on_each_pair's_order": {"agree": 3, "disagree": 2, "too_close_to_tell": 1}}, "PBE0-D3(BJ) against ωB97M-V": {"on_each_member's_sign": {"agree": 4, "disagree": 0}, "on_each_pair's_order": {"agree": 5, "disagree": 0, "too_close_to_tell": 1}, "mean_difference": -0.04, "mean_absolute_difference_as_percent_of_the_mean_size": 0.6, "mean_absolute_difference_in_changes_between_members_as_percent_of_their_mean_size": 8.1}, "r²SCAN-D4 against ωB97M-V": {"on_each_member's_sign": {"agree": 4, "disagree": 0}, "on_each_pair's_order": {"agree": 6, "disagree": 0}, "mean_difference": 0.0475, "mean_absolute_difference_as_percent_of_the_mean_size": 1.9, "mean_absolute_difference_in_changes_between_members_as_percent_of_their_mean_size": 41.7}, "B2GP-PLYP-D3(BJ) against ωB97M-V": {"on_each_member's_sign": {"agree": 4, "disagree": 0}, "on_each_pair's_order": {"agree": 4, "disagree": 2}, "mean_difference": 0.208, "mean_absolute_difference_as_percent_of_the_mean_size": 5.4, "mean_absolute_difference_in_changes_between_members_as_percent_of_their_mean_size": 147.0}}}, {"quantity": "the adiabatic ionisation energy, in eV", "methods_and_checks": ["Single points in PySCF, in a triple-zeta basis with diffuse functions (quadruple zeta for CCSD(T)), on ωB97X-D3(BJ) structures, with a shared spin–orbit shift and, unless the value is vertical, zero-point energy. A member may never have been made. Each ion has the lowest form that any start reached. Other isomers weren't searched for, and may lie lower. The check that follows covers only the members that are marked as within it. On 23 measured adiabatic ionisation energies of transition metals' compounds (small oxides, carbonyls, Cp compounds and three monofluorides), ωB97M-V is off by a mean of 0.22 eV (2.9%), which passes the limit of 5% that was set beforehand, as do its trends."], "members": [{"member": "MnCp(CO)(SMe2)", "note": "The methods disagree on the spin of MnCp(CO)(SMe2)⁺: the quartet is lower in r²SCAN-D4, by up to 0.39 eV. The relaxed MnCp(CO)(SMe2)⁺ is taken as the sextet in every method. In r²SCAN-D4 the adiabatic ionisation energy is above the vertical one, by up to 0.27 eV in electronic energy, which a method's own lowest structures and states couldn't give. These are single points on ωB97X-D3(BJ)'s, so at least one of the two values is poor there. Its own record has more doubts.", "ωB97M-V": 5.46, "PBE0-D3(BJ)": 5.59, "r²SCAN-D4": 6.35, "B2GP-PLYP-D3(BJ)": 5.28}, {"member": "CoCp(CO)(SMe2)", "note": "The double hybrid lies 0.77 eV outside the other functionals' range for this value. Either side may be wrong, as where one determinant describes a species badly. The triplet of CoCp(CO)(SMe2) lies too close to its singlet to be sure of its spin.", "ωB97M-V": 5.77, "PBE0-D3(BJ)": 5.82, "r²SCAN-D4": 6.09, "B2GP-PLYP-D3(BJ)": 6.86}, {"member": "RhCp(CO)(SMe2)", "ωB97M-V": 6.31, "PBE0-D3(BJ)": 6.32, "r²SCAN-D4": 6.38, "B2GP-PLYP-D3(BJ)": 6.52}, {"member": "IrCp(CO)(SMe2)", "ωB97M-V": 6.27, "PBE0-D3(BJ)": 6.29, "r²SCAN-D4": 6.33, "B2GP-PLYP-D3(BJ)": 6.45}], "agreement": {"margin": 0.05, "all methods": {"on_each_member's_sign": {"agree": 4, "disagree": 0}, "on_each_pair's_order": {"agree": 0, "disagree": 3, "too_close_to_tell": 3}}, "PBE0-D3(BJ) against ωB97M-V": {"on_each_member's_sign": {"agree": 4, "disagree": 0}, "on_each_pair's_order": {"agree": 5, "disagree": 0, "too_close_to_tell": 1}, "mean_difference": 0.0525, "mean_absolute_difference_as_percent_of_the_mean_size": 0.9, "mean_absolute_difference_in_changes_between_members_as_percent_of_their_mean_size": 12.8}, "r²SCAN-D4 against ωB97M-V": {"on_each_member's_sign": {"agree": 4, "disagree": 0}, "on_each_pair's_order": {"agree": 2, "disagree": 1, "too_close_to_tell": 3}, "mean_difference": 0.335, "mean_absolute_difference_as_percent_of_the_mean_size": 5.6, "mean_absolute_difference_in_changes_between_members_as_percent_of_their_mean_size": 89.8}, "B2GP-PLYP-D3(BJ) against ωB97M-V": {"on_each_member's_sign": {"agree": 4, "disagree": 0}, "on_each_pair's_order": {"agree": 3, "disagree": 2, "too_close_to_tell": 1}, "mean_difference": 0.325, "mean_absolute_difference_as_percent_of_the_mean_size": 7.0, "mean_absolute_difference_in_changes_between_members_as_percent_of_their_mean_size": 125.9}}}, {"quantity": "the adiabatic electron affinity, in eV", "methods_and_checks": ["Single points in PySCF, in a triple-zeta basis with diffuse functions (quadruple zeta for CCSD(T)), on ωB97X-D3(BJ) structures, with a shared spin–orbit shift and, unless the value is vertical, zero-point energy. A member may never have been made. Each ion has the lowest form that any start reached. Other isomers weren't searched for, and may lie lower. The check that follows covers only the members that are marked as within it. On 36 measured adiabatic electron affinities of transition metals' compounds (mostly oxides and carbonyls, with only two halides), ωB97M-V is off by a mean of 0.20 eV (9.8%), which passes the limit of 12% that was set beforehand, as do its trends."], "members": [{"member": "MnCp(CO)(SMe2)", "note": "MnCp(CO)(SMe2)⁻ has 1 stretched or broken C–S bond (3.83 Å) and 1 new C–C contact at a bonding distance (1.54 Å). So this value isn't comparable with an intact ion's. That form came from a start with a ligand already split, which anions with most other ligands didn't have. The methods disagree on the spin of MnCp(CO)(SMe2)⁻: the quartet is lower in r²SCAN-D4, by up to 0.10 eV. The relaxed MnCp(CO)(SMe2)⁻ is taken as the sextet in every method. In the reference determinant of B2GP-PLYP-D3(BJ), MnCp(CO)(SMe2) is a mixture of spins (⟨S²⟩ is 2.57, against 2.00 for a pure triplet), which makes B2GP-PLYP-D3(BJ) less sure.", "ωB97M-V": 2.1, "PBE0-D3(BJ)": 2.06, "r²SCAN-D4": 1.38, "B2GP-PLYP-D3(BJ)": 2.23}, {"member": "CoCp(CO)(SMe2)", "note": "CoCp(CO)(SMe2)⁻ has 1 stretched or broken C–S bond (3.38 Å) and 1 new C–C contact at a bonding distance (1.53 Å). So this value isn't comparable with an intact ion's. That form came from a start with a ligand already split, which anions with most other ligands didn't have. The double hybrid lies 1.26 eV outside the other functionals' range for this value. Either side may be wrong, as where one determinant describes a species badly. The triplet of CoCp(CO)(SMe2) lies too close to its singlet to be sure of its spin. Its own record has more doubts.", "ωB97M-V": 1.49, "PBE0-D3(BJ)": 1.46, "r²SCAN-D4": 1.24, "B2GP-PLYP-D3(BJ)": -0.02}, {"member": "RhCp(CO)(SMe2)", "note": "RhCp(CO)(SMe2)⁻ has 1 stretched or broken C–S bond (3.28 Å) and 1 new C–C contact at a bonding distance (1.53 Å). So this value isn't comparable with an intact ion's. That form came from a start with a ligand already split, which anions with most other ligands didn't have.", "ωB97M-V": 0.85, "PBE0-D3(BJ)": 0.87, "r²SCAN-D4": 0.92, "B2GP-PLYP-D3(BJ)": 0.43}, {"member": "IrCp(CO)(SMe2)", "note": "IrCp(CO)(SMe2)⁻ has 1 stretched or broken C–S bond (3.10 Å) and 1 new C–C contact at a bonding distance (1.53 Å). So this value isn't comparable with an intact ion's. That form came from a start with a ligand already split, which anions with most other ligands didn't have.", "ωB97M-V": 0.74, "PBE0-D3(BJ)": 0.7, "r²SCAN-D4": 0.76, "B2GP-PLYP-D3(BJ)": 0.41}], "agreement": {"margin": 0.05, "all methods": {"on_each_member's_sign": {"agree": 3, "disagree": 0, "too_close_to_tell": 1}, "on_each_pair's_order": {"agree": 3, "disagree": 2, "too_close_to_tell": 1}}, "PBE0-D3(BJ) against ωB97M-V": {"on_each_member's_sign": {"agree": 4, "disagree": 0}, "on_each_pair's_order": {"agree": 6, "disagree": 0}, "mean_difference": -0.0225, "mean_absolute_difference_as_percent_of_the_mean_size": 2.5, "mean_absolute_difference_in_changes_between_members_as_percent_of_their_mean_size": 4.0}, "r²SCAN-D4 against ωB97M-V": {"on_each_member's_sign": {"agree": 4, "disagree": 0}, "on_each_pair's_order": {"agree": 6, "disagree": 0}, "mean_difference": -0.22, "mean_absolute_difference_as_percent_of_the_mean_size": 20.5, "mean_absolute_difference_in_changes_between_members_as_percent_of_their_mean_size": 55.9}, "B2GP-PLYP-D3(BJ) against ωB97M-V": {"on_each_member's_sign": {"agree": 3, "disagree": 0, "too_close_to_tell": 1}, "on_each_pair's_order": {"agree": 3, "disagree": 2, "too_close_to_tell": 1}, "mean_difference": -0.532, "mean_absolute_difference_as_percent_of_the_mean_size": 46.1, "mean_absolute_difference_in_changes_between_members_as_percent_of_their_mean_size": 106.1}}}, {"quantity": "the peak of the total cross section for ionisation by electrons, in Å²", "methods_and_checks": ["The binary-encounter-Bethe (BEB) model, on PySCF's Hartree–Fock orbitals with its threshold moved to DFT's ionisation energy, or on G₀W₀'s levels from ωB97X-D3(BJ). Both have core potentials beyond Ne. On 1 measured peak cross section of a transition metal's compound, BEB on Hartree–Fock's levels is off by 0.30 Å² (2.0%), but that is too few to judge."], "members": [{"member": "MnCp(CO)(SMe2)", "note": "In the reference determinant of B2GP-PLYP-D3(BJ), MnCp(CO)(SMe2) is a mixture of spins (⟨S²⟩ is 2.57, against 2.00 for a pure triplet), which makes B2GP-PLYP-D3(BJ) less sure.", "BEB on Hartree–Fock's levels": 25.7, "BEB on G₀W₀'s levels": 30.7}, {"member": "CoCp(CO)(SMe2)", "note": "The triplet of CoCp(CO)(SMe2) lies too close to its singlet to be sure of its spin.", "BEB on Hartree–Fock's levels": 25.2, "BEB on G₀W₀'s levels": 30.2}, {"member": "RhCp(CO)(SMe2)", "BEB on Hartree–Fock's levels": 28.3, "BEB on G₀W₀'s levels": 33.7}, {"member": "IrCp(CO)(SMe2)", "BEB on Hartree–Fock's levels": 29.0, "BEB on G₀W₀'s levels": 34.4}], "agreement": {"BEB on G₀W₀'s levels against BEB on Hartree–Fock's levels": {"on_each_member's_sign": {"agree": 4, "disagree": 0}, "on_each_pair's_order": {"agree": 6, "disagree": 0}, "mean_difference": 5.2, "mean_absolute_difference_as_percent_of_the_mean_size": 19.2, "mean_absolute_difference_in_changes_between_members_as_percent_of_their_mean_size": 11.4}}}, {"quantity": "the mean static electronic polarisability, in Å³", "methods_and_checks": ["ωB97M-V without its VV10 term, in PySCF, with all electrons in x2c-TZVPPall and diffuse functions. The polarisability is the electronic part alone, from the dipole in small static fields. The check that follows covers only the members that are marked as within it. On 16 measured polarisabilities (of hydrides, halides, three metallocenes and OsO4), ωB97M-V is off by a mean of 0.31 Å³ (3.6%), which passes the limit of 6% that was set beforehand, as do its trends."], "members": [{"member": "MnCp(CO)(SMe2)", "note": "In the reference determinant of B2GP-PLYP-D3(BJ), MnCp(CO)(SMe2) is a mixture of spins (⟨S²⟩ is 2.57, against 2.00 for a pure triplet), which makes B2GP-PLYP-D3(BJ) less sure.", "ωB97M-V": 21.6}, {"member": "CoCp(CO)(SMe2)", "note": "The triplet of CoCp(CO)(SMe2) lies too close to its singlet to be sure of its spin.", "ωB97M-V": 21.2}, {"member": "RhCp(CO)(SMe2)", "ωB97M-V": 22.6}, {"member": "IrCp(CO)(SMe2)", "ωB97M-V": 22.8}]}]}